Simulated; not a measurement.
{"formula": "Cr2MnZn", "space_group": "P4mm", "property": "optical response and colour of a metal", "method": {"name": "r²SCAN", "program": "dft", "known_error": "In our tests on 21 metals, its reflectance near 633 nm missed the measured one by 4 percentage points in the median, but by 19 to 28 in copper, TiN and AuAl₂, and in an earlier test by 38 in VN."}, "notes": ["The spectrum is that of independent particles, without local fields or spin–orbit coupling. The free electrons' damping isn't calculated, but taken as 0.1 eV. The transitions between bands are smeared by 0.1 eV, and their lifetimes, which would smooth peaks and dips, are left out.", "A reflectance is a flat surface's at normal incidence, and the colour is that of its mirror reflection in daylight. They and ε are means over polarisations. The film is free-standing and has that mean ε, and the sunlight is AM1.5G. The sphere is far smaller than the wavelength, and a value for a range is a mean over photon energy.", "These are the figures of the magnetic order that is given, and can change much with that order. The plasma energy and colour can be far off if the moments are false.", "The lowest plasmon is taken as the first energy at which ε₁ rises through zero with an ε₂ under 2, or under 5 if that zero is sharp. The strongest peak of energy loss can lie far higher. Over 8 eV ε₁ often grazes zero, so the plasmon can be many eV wide, and another zero could have counted. Its energy hasn't been tested against measurement.", "The remaining notes are on the crystal's structure and ground state.", "r²SCAN puts the magnetic metals Cr, Fe and Co too low in energy beside many of their compounds, so one that has been made can seem unstable, most of all where that element is among its competing phases.", "r²SCAN can give a metal moments that are too large, or that the real one lacks, and can choose the wrong order.", "r²SCAN's large moments on Cr made several metals' volumes over 5% too large in our tests."], "structure": {"cell": {"a": 3.133, "c": 5.735}, "sites": [["Cr", "1a", 0, 0, 0], ["Cr", "1b", 0.5, 0.5, 0.2479], ["Mn", "1a", 0, 0, 0.4961], ["Zn", "1b", 0.5, 0.5, 0.7468]], "relaxed_in": "r²SCAN", "starting_structure": "a calculated one from the Alexandria database"}, "values": {"unscreened_plasma_energy_of_free_electrons_eV": 3.11, "least_unscreened_plasma_energy_over_polarisations_eV": 0.34, "polarisation_of_plasmon_and_onset": "across c", "lowest_plasmon_eV": 14.17, "interband_onset_eV": null, "reflectance_percent": {"450 nm": 50, "550 nm": 48, "633 nm": 45, "650 nm": 45}, "permittivity_at_633_nm": {"ε1": 12, "ε2": 16}, "interband_ε2": {"0.5 eV": 4.7, "0.75 eV": 14, "1 eV": 15, "1.25 eV": 16, "1.5 eV": 20, "2 eV": 16, "3 eV": 22, "5 eV": 9.1}, "colour_CIELAB": {"L*": 74, "a*": 0, "b*": -2, "C*": 2}, "sunlight_absorbed_by_an_opaque_piece_percent": 51, "daylight_through_a_10_nm_film_percent": 23, "width_of_hyperbolic_range_eV": 0.29, "absorption_of_a_small_sphere_in_water_um2_per_um3": {"400 to 700 nm": 8.9, "700 to 1350 nm": 4.6}, "mean_interband_ε2_from_800_to_2500_nm": 14}, "ground_state": {"method": "r²SCAN", "program": "dft", "energy_above_hull_meV_per_atom": 44, "magnetic_order": "antiferromagnetic"}, "notes_on_the_results": {"notes": ["The free electrons' plasma energy is 3.11 eV (3.8 across c and 0.3 along c). The plasmon is given for light polarised across c, where the crystal conducts best. That polarisation's ε₁ first rises through zero at 0.70 eV, but with an ε₂ of 15 that is too damped to count as a plasmon. The lowest zero that is sharp, or has little loss, is the plasmon at 14.17 eV.", "Up to 8 eV, the mean ε₂ of the transitions between bands has local peaks of 20 at 1.6 eV and 23 at 3.1 eV. For light polarised across c, the ε₂ of the transitions between bands is already over 1 at 0.3 eV, the lowest energy that is looked at, so no onset is given. A clear window, in which it stays under 1 just above the plasmon, is looked for only where the plasmon lies under 5 eV.", "At 633 nm, depending on the polarisation, it reflects 42% across c and 50% along c, a contrast of 9 points by the unrounded values.", "The absorption of a small sphere of it in water has no strong, clear peak between 0.5 and 5 eV, but rises to 58 μm² per μm³ by 5 eV. The sphere's plasmon needs ε₁ near −3.5 and a small ε₂.", "From 0.3 eV, the lowest energy that is looked at, to 0.59 eV the crystal is hyperbolic: ε₁ is negative for one polarisation and positive for another, and in both larger in size than ε₂. The loss matters least at 0.41 eV, where ε is −62 + 26i across c and 33 + 4.3i along c. Its upper end is set by the negative ε₁, and just beyond it ε is −12 + 12i across c."]}, "run_times": {"this_property": ["r²SCAN single point with independent-particle optics (8 atoms, 1,936 k-points, 484-point k-mesh for the optics, 124 bands, k·p interpolation between the k-points, spin-polarised): 93 s on 16 vCPUs (Intel Xeon)."]}}